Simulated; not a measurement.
{"formula": "SrS", "space_group": "Pm-3m", "property": "Seebeck coefficient against doping and temperature", "of": {"carriers": "holes"}, "method": {"name": "Boltzmann equation at a constant relaxation time, on HSE06's bands with spin–orbit coupling, as our own script fitted them to its levels and r²SCAN's", "program": "The DFT code and BoltzTraP2 26.3.1", "known_error": "In our only tests with gaps over 1 eV in r²SCAN, on three oxides and TiCoSb, whose gaps reach 2.2 eV, it fell short of all 14 measured coefficients, typically by a third."}, "notes": ["BoltzTraP2 interpolated the bands from 200 k-points that symmetry leaves distinct, and misses further points near the edges by about 2 meV.", "Each mass is that of one parabolic band with as many holes and the same conductivity or Seebeck coefficient.", "While one sign of carrier conducts, the coefficient depends on how the relaxation time changes with energy, and not on its length. The second set of values has scattering in proportion to the density of states, which in doped crystals missed measurements by more, nearly always falling short, and sometimes had the wrong sign.", "Doping only moves the Fermi level in the static crystal's bands, which is crude at 10²¹ per cm³. Phonon drag and polarons are left out, and whether the crystal can be so doped or so heated isn't calculated.", "The remaining notes are on the crystal's structure and ground state.", "A real form can lie above another if it is made at high pressure or temperature. DFT can also misrank two forms, as r²SCAN puts rutile above anatase, and hcp Co above bcc.", "The gap in r²SCAN is typically 20 to 30% too narrow, by our tests."], "caution": "Some of these results are doubtful; see the notes after them.", "values": {"net_doping_per_cm3": [1e+18, 1e+19, 1e+20, 1e+21], "seebeck_coefficient_microvolt_per_K": {"300 K": [528, 331, 151, 45], "600 K": [624, 426, 235, 90], "900 K": [687, 489, 295, 136]}, "seebeck_coefficient_with_scattering_by_density_of_states_microvolt_per_K": {"300 K": [473, 279, 107, 18], "600 K": [564, 367, 178, 38], "900 K": [617, 420, 226, 62]}, "conductivity_over_relaxation_time_1e18_per_ohm_m_s": {"300 K": [0.062, 0.61, 6.0, 50], "600 K": [0.057, 0.57, 5.6, 48], "900 K": [0.053, 0.53, 5.2, 46]}, "fermi_level_below_the_valence_band_top_eV": {"300 K": [-0.09, -0.03, 0.05, 0.24], "600 K": [-0.24, -0.12, 0.01, 0.23], "900 K": [-0.42, -0.24, -0.05, 0.2]}, "conductivity_mass_in_electron_masses": {"300 K": [0.46, 0.46, 0.47, 0.56], "600 K": [0.49, 0.49, 0.5, 0.58], "900 K": [0.53, 0.54, 0.54, 0.62]}, "seebeck_mass_in_electron_masses": {"300 K": [1.3, 1.3, 1.3, 1.5], "600 K": [1.4, 1.4, 1.4, 1.6], "900 K": [1.5, 1.5, 1.5, 1.8]}, "highest_power_factor_over_relaxation_time_1e10_W_per_m_K2_s": {"300 K": 14, "600 K": 40, "900 K": 84}, "doping_at_that_power_factor_per_cm3": {"300 K": 1e+20, "600 K": 5e+20, "900 K": 1e+21}, "seebeck_coefficient_at_that_power_factor_microvolt_per_K": {"300 K": 128, "600 K": 122, "900 K": 136}, "gap_of_these_bands_eV": 2.74}, "structure": {"cell": {"a": 3.652}, "sites": [["Sr", "1a", 0, 0, 0], ["S", "1b", 0.5, 0.5, 0.5]], "relaxed_in": "r²SCAN", "starting_structure": "a calculated one from the Materials Project"}, "ground_state": {"method": "r²SCAN", "program": "dft", "energy_above_hull_meV_per_atom": 302, "magnetic_order": "none"}, "notes_on_the_results": {"notes": ["The bands are r²SCAN's, corrected by a fit to HSE06's own levels at 58 k-points. Near the edges the fit misses a point that is left out of it by about 1 meV, on average.", "The bands have a gap of 2.74 eV, against a gap of 2.21 eV in r²SCAN with spin–orbit coupling.", "Within 0.3 eV of their top, the valence bands have maxima at M (3 valleys). Valleys with a barrier of under 15 meV between them count as one.", "The highest power factor is sought among the dopings of 10¹⁷ to 10²¹ per cm³ that give the coefficient the carriers' own sign, and leave the Fermi level within 0.5 eV of the gap. At 900 K it is still rising at one of those limits.", "The remaining notes are on the crystal's structure and ground state.", "The crystal lies 302 meV per atom above another structure of this formula, a measured one (COD 7101265) in space group Fm-3m."]}, "run_times": {"this_property": ["r²SCAN+SOC single point with band energies, 7 runs (2 atoms, 256 k-points): from 5 s (bands at 19 k-points) to 11 s (bands at 70 k-points) on 4 vCPUs (Intel Xeon), summing to 56 s.", "Gaussian-process model of a hybrid's correction to the bands, 3 runs: 2 s each on 4 vCPUs (AMD EPYC), summing to 6 s.", "HSE06+SOC single point with band energies, 2 runs (2 atoms, 5×5×5 k-mesh, light settings): 10 s (bands at 20 k-points) and 19 s (bands at 28 k-points) on 16 vCPUs (Intel Xeon).", "BoltzTraP2, band interpolation and Boltzmann transport (2 atoms, 5 bands, 200 irreducible k-points): 20 s on 4 vCPUs (AMD EPYC).", "BoltzTraP2, band interpolation and search for valleys (2 atoms, 5 bands, 200 irreducible k-points): 18 s on 4 vCPUs (AMD EPYC).", "Together these used 14 vCPU-minutes."]}}